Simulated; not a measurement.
{"formula": "K3BiTe3", "space_group": "P2_13", "property": "orbital make-up of the electronic states", "method": {"name": "r²SCAN+rVV10, with Löwdin's projections of the states", "program": "our DFT code", "known_error": "In our tests on 61 crystals, our DFT code and VASP agreed within 0.05 eV on a centre and 1 point on a share nine times in ten, but another choice of orbitals often changes a share by 10 to 60% of itself, and typically moves a centre by 0.1 eV, or by 0.3 for an early metal's d and 0.7 for a metal's p."}, "notes": ["Our DFT code projects the states on free atoms' orbitals, made orthogonal by Löwdin's method, and our own script averages over energy, so counts and shares are approximate.", "A shell's centre is the mean energy of the middle 80% of its filled states, over all its element's atoms, and its marks are the means around their 10% and 90% points. Its count includes its share of the bonds, so a formally empty shell has one too.", "Energies are from the valence-band top, and states are counted down to −17 eV. A shell may have gaps between its marks, so its centre is a mean and needn't be a level. Weight in a distant band can pull a mark far out, and the centre too.", "The shares of the highest filled and the lowest empty state are means over any states that are degenerate with them. Those within 0.3 eV can differ, since a flatter band nearby can outweigh that state.", "The rest of the states lies in shells that aren't named, such as most elements' outer s, or in no orbital, as between the atoms. Most metals' empty p shells aren't projected on, so their neighbours' counts and shares take in part of that weight.", "These states are calculated without spin–orbit coupling, which would split Bi 6p and Te 5p.", "The remaining notes are on the crystal's structure and ground state.", "Without spin–orbit coupling, the gap in r²SCAN+rVV10 of a compound of Pb, Bi or Po can be far wider than the real one, as it is in PbTe and Bi₂Te₃.", "With spin–orbit coupling a gap in r²SCAN+rVV10 is usually too narrow, so it needn't be nearer the real one than the gap without."], "caution": "The crystal's structure or ground state is in some doubt; see the notes after the results.", "structure": {"cell": {"a": 10.274}, "sites": [["K", "4a", 0.0737, 0.0737, 0.0737], ["K", "4a", 0.319, 0.319, 0.319], ["K", "4a", 0.8287, 0.8287, 0.8287], ["Bi", "4a", 0.5385, 0.5385, 0.5385], ["Te", "12b", 0.0014, 0.729, 0.1196]], "relaxed_in": "r²SCAN+rVV10", "starting_structure": "a measured one from the Crystallography Open Database"}, "values": {"filled_shells": {"K 3p": {"electrons_per_atom": 6.0, "centre_eV": -13.38, "lower_mark_eV": -13.7, "upper_mark_eV": -13.2}, "Bi 6s": {"electrons_per_atom": 1.9, "centre_eV": -10.41, "lower_mark_eV": -11.6, "upper_mark_eV": -6.0}, "Bi 6p": {"electrons_per_atom": 2.7, "centre_eV": null, "lower_mark_eV": null, "upper_mark_eV": -1.4}, "Te 5s": {"electrons_per_atom": 1.8, "centre_eV": -9.41, "lower_mark_eV": -10.8, "upper_mark_eV": -8.0}, "Te 5p": {"electrons_per_atom": 4.9, "centre_eV": -0.89, "lower_mark_eV": -2.5, "upper_mark_eV": -0.1}}, "shares_within_0.3_eV_of_the_valence_band_top_percent": {"Te 5p": 95, "Bi 6p": 2, "Bi 6s": 1, "the rest": 3}, "shares_within_0.3_eV_of_the_conduction_band_bottom_percent": {"Bi 6p": 45, "Te 5p": 37, "Bi 6s": 4, "Te 5s": 3, "the rest": 11}, "shares_of_the_highest_filled_state_percent": {"Te 5p": 93, "Bi 6p": 4, "Bi 6s": 1, "the rest": 2}, "shares_of_the_lowest_empty_state_percent": {"Bi 6p": 45, "Te 5p": 40, "Bi 6s": 4, "Te 5s": 3, "the rest": 8}}, "ground_state": {"method": "r²SCAN+rVV10", "program": "our DFT code", "energy_above_hull_meV_per_atom": 0, "magnetic_order": "none"}, "notes_on_the_results": {"notes": ["Part of Bi 6p lies far down, among the s bands, which pull its lower mark down to −7.2 eV, and can pull its centre too, which comes out at −2.56 eV, so neither is given as a value.", "The highest energy at which K 3p holds most of the states is −13.15 eV, and the next band begins 1.40 eV above that.", "The remaining notes are on the crystal's structure and ground state.", "The ground state's band edges weren't searched for again with spin–orbit coupling, so its gap with that may be too wide."]}, "run_times": {"this_property": ["Our DFT code, r²SCAN+rVV10 single point with density of states (28 atoms, 3×3×3 k-mesh, 6×6×6 k-mesh for the density of states): 2.6 min on 16 vCPUs (Intel Xeon)."]}}